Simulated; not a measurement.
{"formula": "BaRh2Ga9", "space_group": "P6/mmm", "property": "optical response and colour of a metal", "method": {"name": "r²SCAN", "program": "dft", "known_error": "In our tests on 21 metals, its reflectance near 633 nm missed the measured one by 4 percentage points in the median, but by 19 to 28 in copper, TiN and AuAl₂, and in an earlier test by 38 in VN."}, "notes": ["The spectrum is that of independent particles, without local fields or spin–orbit coupling. The free electrons' damping isn't calculated, but taken as 0.1 eV. The transitions between bands are smeared by 0.1 eV, and their lifetimes, which would smooth peaks and dips, are left out.", "A reflectance is a flat surface's at normal incidence, and the colour is that of its mirror reflection in daylight. They and ε are means over polarisations. The film is free-standing and has that mean ε, and the sunlight is AM1.5G. The sphere is far smaller than the wavelength, and a value for a range is a mean over photon energy.", "The lowest plasmon is taken as the first energy at which ε₁ rises through zero with an ε₂ under 2, or under 5 if that zero is sharp. The strongest peak of energy loss can lie far higher. Over 8 eV ε₁ often grazes zero, so the plasmon can be many eV wide, and another zero could have counted. Its energy hasn't been tested against measurement."], "values": {"unscreened_plasma_energy_of_free_electrons_eV": 3.26, "least_unscreened_plasma_energy_over_polarisations_eV": 3.01, "polarisation_of_plasmon_and_onset": "along c", "lowest_plasmon_eV": 13.7, "interband_onset_eV": null, "reflectance_percent": {"450 nm": 62, "550 nm": 62, "633 nm": 66, "650 nm": 66}, "permittivity_at_633_nm": {"ε1": -8.1, "ε2": 41}, "interband_ε2": {"0.5 eV": 13, "0.75 eV": 17, "1 eV": 22, "1.25 eV": 32, "1.5 eV": 42, "2 eV": 37, "3 eV": 15, "5 eV": 7.7}, "plasmonic_quality_−ε1/ε2_at_633_nm": 0.2, "colour_CIELAB": {"L*": 83, "a*": 1, "b*": 0, "C*": 2}, "sunlight_absorbed_by_an_opaque_piece_percent": 40, "daylight_through_a_10_nm_film_percent": 14, "width_of_hyperbolic_range_eV": 0.0, "absorption_of_a_small_sphere_in_water_um2_per_um3": {"400 to 700 nm": 11, "700 to 1350 nm": 2.3}, "mean_interband_ε2_from_800_to_2500_nm": 25}, "structure": {"cell": {"a": 8.087, "c": 4.009}, "sites": [["Ba", "1a", 0, 0, 0], ["Rh", "2c", "1/3", "2/3", 0], ["Ga", "3f", 0.5, 0, 0], ["Ga", "6m", 0.2068, 0.4136, 0.5]], "relaxed_in": "r²SCAN", "starting_structure": "a calculated one from the Alexandria database"}, "ground_state": {"method": "r²SCAN", "program": "dft", "energy_above_hull_meV_per_atom": 17, "magnetic_order": "none"}, "notes_on_the_results": {"notes": ["The free electrons' plasma energy is 3.26 eV (3.0 across c and 3.7 along c). The plasmon is given for light polarised along c, where the crystal conducts best. That polarisation's ε₁ first rises through zero at 0.60 eV, but with an ε₂ of 11 that is too damped to count as a plasmon. The lowest zero that is sharp, or has little loss, is the plasmon at 13.70 eV.", "Up to 8 eV, the mean ε₂ of the transitions between bands has a local peak of 53 at 1.7 eV. For light polarised along c, the ε₂ of the transitions between bands is already over 1 at 0.3 eV, the lowest energy that is looked at, so no onset is given. A clear window, in which it stays under 1 just above the plasmon, is looked for only where the plasmon lies under 5 eV.", "At 633 nm, by axis, ε is −13 + 49i across c and 1.3 + 23i along c. Depending on the polarisation, it reflects 71% across c and 55% along c, a contrast of 16 points.", "The absorption of a small sphere of it in water has no strong, clear peak between 0.5 and 5 eV, but rises to 68 μm² per μm³ by 5 eV. The sphere's plasmon needs ε₁ near −3.5 and a small ε₂.", "From 1.84 eV to 2.76 eV, ε₁ is negative for one polarisation and positive for another, and that is the widest of several such stretches. But to count as hyperbolic it has to be larger in size than ε₂ in both, and no such range is 0.05 eV wide. Within that stretch it comes nearest at 2.16 eV, where ε is −11 + 32i across c and 4.2 + 22i along c."]}, "run_times": {"this_property": ["r²SCAN single point with independent-particle optics (12 atoms, 297 k-points, 162 bands, k·p interpolation between the k-points): 1.8 min on 4 vCPUs (AMD EPYC)."]}}